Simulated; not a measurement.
{"formula": "MgHfRh2", "space_group": "P4/mmm", "property": "Bader charges", "method": {"name": "r²SCAN, with Bader's analysis of the density", "program": "our DFT code", "known_error": "In our tests on over 100 crystals, our DFT code's and VASP's mean charges of an element differed by 0.01 e in the median, and by about 0.3 e at most, in perchlorates, where our DFT code's match a calculation with all the electrons."}, "notes": ["A Bader charge is not an oxidation state: in a salt it's usually smaller, and in an alloy it also counts how the atoms share the space.", "Our own script averages the atoms' charges, and gives any maximum of the density on a bond between two like atoms of a non-metal or metalloid to those atoms.", "Electrons between the atoms, as in an electride, count as an atom's unless the density has a maximum there.", "The values leave out spin–orbit coupling."], "structure": {"cell": {"a": 3.209, "c": 6.232}, "sites": [["Mg", "1a", 0, 0, 0], ["Hf", "1b", 0, 0, 0.5], ["Rh", "2h", 0.5, 0.5, 0.2527]], "relaxed_in": "r²SCAN", "starting_structure": "a calculated one from the Open Quantum Materials Database"}, "values": {"mean_charges_e": {"Mg": 1.58, "Hf": 1.67, "Rh": -1.62}, "mean_basin_volumes_Å3": {"Mg": 5.4, "Hf": 12.5, "Rh": 23.1}}, "ground_state": {"method": "r²SCAN", "program": "our DFT code", "energy_above_hull_meV_per_atom": 15, "magnetic_order": "none"}, "notes_on_the_results": {"notes": ["The remaining notes are on the crystal's structure and ground state.", "The crystal lies 15 meV per atom above another structure of this formula, one from the Materials Project in space group Fm-3m."]}, "run_times": {"this_property": ["Our DFT code, r²SCAN single point with Bader charges (4 atoms, 3,150 k-points): 20 s on 4 vCPUs (AMD EPYC)."]}}